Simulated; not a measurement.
{"formula": "Ba3InGa3", "space_group": "C2/m", "property": "orbital make-up of the electronic states", "method": {"name": "r²SCAN, with Löwdin's projections of the states", "program": "our DFT code", "known_error": "In our tests on 61 crystals, our DFT code and VASP agreed within 0.05 eV on a centre and 1 point on a share nine times in ten, but another choice of orbitals often changes a share by 10 to 60% of itself, and typically moves a centre by 0.1 eV, or by 0.3 for an early metal's d and 0.7 for a metal's p."}, "notes": ["Our DFT code projects the states on free atoms' orbitals, made orthogonal by Löwdin's method, and our own script averages over energy, so counts and shares are approximate.", "A shell's centre is the mean energy of the middle 80% of its filled states, over all its element's atoms, and its marks are the means around their 10% and 90% points. Its count includes its share of the bonds, so a formally empty shell has one too.", "Energies are from the Fermi level, and states are counted down to −17 eV. A shell may have gaps between its marks, so its centre is a mean and needn't be a level. Weight in a distant band can pull a mark far out, and the centre too.", "Densities of states are of both spins, and are converged to about 5%, except beside narrow peaks and in dips. Those at the Fermi level are averaged over about 0.1 eV, so beside a steep edge they take in its tail.", "The rest of the states lies in shells that aren't named, such as most elements' outer s, or in no orbital, as between the atoms. Most metals' empty p shells aren't projected on, so their neighbours' counts and shares take in part of that weight.", "The empty d shell of Ba is projected on for the shares, and not for the counts.", "The d shell of Ba is wide enough to take in part of the neighbours' states, so its weight at the Fermi level can be too high.", "These states are calculated without spin–orbit coupling, which would split Ba 5p and In 5p."], "caution": "The crystal's structure or ground state is in some doubt; see the notes after the results.", "values": {"filled_shells": {"Ba 5p": {"electrons_per_atom": 5.9, "centre_eV": -14.06, "lower_mark_eV": -14.4, "upper_mark_eV": -13.8}, "In 5s": {"electrons_per_atom": 1.3, "centre_eV": -5.39, "lower_mark_eV": -7.6, "upper_mark_eV": -2.6}, "In 5p": {"electrons_per_atom": 2.4, "centre_eV": -2.28, "lower_mark_eV": -8.0, "upper_mark_eV": -0.5}, "Ga 4s": {"electrons_per_atom": 1.3, "centre_eV": -5.89, "lower_mark_eV": -7.6, "upper_mark_eV": -2.9}, "Ga 4p": {"electrons_per_atom": 2.7, "centre_eV": -1.71, "lower_mark_eV": -6.8, "upper_mark_eV": -0.3}}, "states_at_the_fermi_level_per_eV_per_atom": 0.58, "mean_states_per_eV_per_atom_in_ranges_from_the_fermi_level": {"−1.5 to 0 eV": 0.72, "−0.3 to 0 eV": 0.69, "0 to 0.3 eV": 0.52, "0 to 1.5 eV": 0.65}, "shares_at_the_fermi_level_percent": {"Ga 4p": 44, "Ba 5d": 42, "In 5p": 5, "Ga 4s": 2, "In 5s": 1, "the rest": 7}, "states_at_the_fermi_level_per_eV_per_atom_of_its_element": {"Ba 5d": 0.57, "In 5s": 0.02, "In 5p": 0.2, "Ga 4s": 0.024, "Ga 4p": 0.59}}, "structure": {"cell": {"a": 11.68, "b": 5.193, "c": 15.912, "beta": 108.83}, "sites": [["Ba", "4i", 0.0169, 0, 0.2658], ["Ba", "4i", 0.1909, 0, 0.5738], ["Ba", "4i", 0.3459, 0, 0.8832], ["In", "4i", 0.3429, 0, 0.104], ["Ga", "4i", 0.0969, 0, 0.9698], ["Ga", "4i", 0.3229, 0, 0.2785], ["Ga", "4i", 0.4955, 0, 0.5775]], "relaxed_in": "r²SCAN", "starting_structure": "a calculated one from the Alexandria database"}, "ground_state": {"method": "r²SCAN", "program": "our DFT code", "energy_above_hull_meV_per_atom": 54, "magnetic_order": "ferromagnetic", "kind_of_order_is_decided_in_this_method": false}, "notes_on_the_results": {"notes": ["Within 1.5 eV of the Fermi level the density of states, per eV and atom and averaged over about 0.1 eV, is highest (1.05) at the upper end of that range. Within 1.5 eV of the Fermi level it is lowest (0.31) at +0.60 eV.", "The remaining notes are on the crystal's structure and ground state.", "The magnetic order is undecided, since a rougher run with opposed spins, which are slight within the atomic spheres, ended near or below parallel spins and wasn't followed up. DFT often gives a metal weak moments that the real one lacks, so this one's may not be real."]}, "run_times": {"this_property": ["Our DFT code, r²SCAN single point with density of states, 2 runs (14 atoms, 8×8×8 k-mesh, 14×14×14 k-mesh for the density of states, spin-polarised): 9.2 to 10 min each on 16 vCPUs (AMD EPYC).", "Of these, the runs added for the analysis of the shells (methods run: r²SCAN) used 2.5 vCPU-hours.", "Of these, the runs added for the analysis of the Fermi level (methods run: r²SCAN) used 2.7 vCPU-hours.", "A calculation may also rest on runs that weren't added for it."]}}